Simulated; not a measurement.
{"formula": "NaReO4", "space_group": "I4_1/a", "property": "Seebeck coefficient against doping and temperature", "of": {"carriers": "holes"}, "method": {"name": "Boltzmann equation at a constant relaxation time, on r²SCAN's bands with spin–orbit coupling", "program": "The DFT code and BoltzTraP2 26.3.1", "known_error": "In our only tests with gaps over 1 eV in r²SCAN, on three oxides and TiCoSb, whose gaps reach 2.2 eV, it fell short of all 14 measured coefficients, typically by a third."}, "notes": ["BoltzTraP2 interpolated the bands from 46 k-points that symmetry leaves distinct, and misses further points near the edges by about 2 meV.", "Each mass is that of one parabolic band with as many holes and the same conductivity or Seebeck coefficient.", "The values without an axis are for grains of all orientations side by side.", "While one sign of carrier conducts, the coefficient depends on how the relaxation time changes with energy, and not on its length. The second set of values has scattering in proportion to the density of states, which in doped crystals missed measurements by more, nearly always falling short, and sometimes had the wrong sign.", "Doping only moves the Fermi level in the static crystal's bands, which is crude at 10²¹ per cm³. Phonon drag and polarons are left out, and whether the crystal can be so doped or so heated isn't calculated.", "The remaining notes are on the crystal's structure and ground state.", "The gap in r²SCAN is typically 20 to 30% too narrow, by our tests."], "caution": "Some of these results are doubtful; see the notes after them.", "values": {"net_doping_per_cm3": [1e+18, 1e+19, 1e+20, 1e+21], "seebeck_coefficient_microvolt_per_K": {"300 K": [696, 499, 310, 162], "600 K": [831, 633, 436, 248], "900 K": [886, 688, 490, 295]}, "seebeck_coefficient_with_scattering_by_density_of_states_microvolt_per_K": {"300 K": [578, 381, 191, 52], "600 K": [719, 521, 325, 149], "900 K": [802, 604, 406, 219]}, "seebeck_coefficient_by_axis_microvolt_per_K": {"a": {"300 K": [705, 508, 320, 173], "600 K": [838, 640, 442, 253], "900 K": [884, 685, 487, 291]}, "c": {"300 K": [669, 471, 280, 124], "600 K": [805, 607, 410, 228], "900 K": [897, 698, 501, 311]}}, "conductivity_over_relaxation_time_1e18_per_ohm_m_s": {"300 K": [0.006, 0.06, 0.58, 4.8], "600 K": [0.004, 0.04, 0.4, 3.7], "900 K": [0.0032, 0.032, 0.32, 3.1]}, "conductivity_over_relaxation_time_by_axis_1e18_per_ohm_m_s": {"a": {"300 K": [0.0067, 0.067, 0.65, 5.6], "600 K": [0.0048, 0.048, 0.48, 4.5], "900 K": [0.0039, 0.039, 0.39, 3.7]}, "c": {"300 K": [0.0046, 0.046, 0.43, 3.1], "600 K": [0.0023, 0.023, 0.23, 2.0], "900 K": [0.0018, 0.018, 0.18, 1.7]}}, "fermi_level_below_the_valence_band_top_eV": {"300 K": [-0.14, -0.08, -0.02, 0.06], "600 K": [-0.36, -0.24, -0.12, 0.01], "900 K": [-0.61, -0.43, -0.25, -0.06]}, "conductivity_mass_in_electron_masses": {"300 K": [4.7, 4.7, 4.9, 5.9], "600 K": [7.1, 7.1, 7.1, 7.6], "900 K": [8.9, 8.9, 8.9, 9.2]}, "seebeck_mass_in_electron_masses": {"300 K": [4.8, 4.8, 5.1, 6.9], "600 K": [6.8, 6.9, 6.9, 7.2], "900 K": [7.0, 7.0, 7.0, 7.0]}, "highest_power_factor_over_relaxation_time_1e10_W_per_m_K2_s": {"300 K": 13, "600 K": 23, "900 K": 27}, "doping_at_that_power_factor_per_cm3": {"300 K": 1e+21, "600 K": 1e+21, "900 K": 1e+21}, "seebeck_coefficient_at_that_power_factor_microvolt_per_K": {"300 K": 162, "600 K": 248, "900 K": 295}, "gap_of_these_bands_eV": 4.01}, "structure": {"origin_choice": 2, "cell": {"a": 5.345, "c": 11.575}, "sites": [["Na", "4a", 0, 0.25, 0.125], ["Re", "4b", 0, 0.25, 0.625], ["O", "16f", 0.1351, 0.0188, 0.7094]], "relaxed_in": "r²SCAN", "starting_structure": "a calculated one from the Materials Project"}, "ground_state": {"method": "r²SCAN", "program": "dft", "energy_above_hull_meV_per_atom": 0, "magnetic_order": "none"}, "notes_on_the_results": {"notes": ["The bands have a gap of 4.01 eV, against a gap of 4.07 eV without spin–orbit coupling.", "Within 0.3 eV of their top, the valence bands have maxima at Γ (one valley), at Γ (one valley, 0.07 eV lower), at a point near k = (0, 0, 0.5) (2 valleys, 0.19 eV lower) and at the zone-boundary point k = (0, 0, 1) (one valley, 0.23 eV lower). Here k is in the reciprocal axes of the conventional cell. Valleys with a barrier of under 15 meV between them count as one.", "The highest power factor is sought among the dopings of 10¹⁷ to 10²¹ per cm³ that give the coefficient the carriers' own sign, and leave the Fermi level within 0.5 eV of the gap. At 300, 600 and 900 K it is still rising at one of those limits."]}, "run_times": {"this_property": ["r²SCAN+SOC single point with band energies, 2 runs (12 atoms, 75 k-points): 20 s (bands at 39 k-points) and 20 s (bands at 31 k-points) on 4 vCPUs (Intel Xeon 6975P-C).", "BoltzTraP2, band interpolation and Boltzmann transport (12 atoms, 13 bands, 46 irreducible k-points): 5 s on 4 vCPUs (Intel Xeon).", "BoltzTraP2, band interpolation and search for valleys (12 atoms, 13 bands, 46 irreducible k-points): 2 s on 4 vCPUs (Intel Xeon).", "Together these used 3.1 vCPU-minutes."]}}